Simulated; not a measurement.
{"formula": "Ti7NbN8", "space_group": "Fm-3m", "property": "phonon spectrum", "method": {"name": "harmonic phonons by finite displacements in r²SCAN", "program": "The DFT code for the forces and phonopy 4.13 for the interpolation, with our own scripts for the force constants and sums", "known_error": "In our tests on crystals that r²SCAN makes metals without moments, the entropy at 298 K was typically 2% from the measured one and at worst 13% too low (13 crystals), the highest optical frequency at Γ, without any longitudinal shift, typically 4% and at worst 14% (14), and the zone's boundary wasn't tested."}, "notes": ["The force constants are from frozen waves at 3 distinct wavevectors, on a superlattice that is at least 12 Å across.", "The electrons are smeared by 0.15 eV, which weakens any anomaly that comes from the Fermi surface.", "The sums over the modes are given whether or not the crystal survives to each temperature, and leave out anharmonicity, thermal expansion and the electrons' part.", "The k-points can move a metal's low modes far: in our tests a denser mesh raised one by half in one metal, and made a large imaginary one real in another.", "An instability that the Fermi surface causes between the calculated wavevectors could be missed, as could a weak one to a uniform strain.", "The Debye temperature is that of a Debye spectrum with the same mean frequency, and can lie far from the usual one, which rests on the sound waves.", "The dispersion's lines are in the reciprocal axes of the conventional cell, and run from Γ up to the wave that doubles the primitive cell. A point with * is interpolated, which is least sure for the lowest branches, and can make a real mode imaginary."], "structure": {"cell": {"a": 8.515}, "sites": [["Ti", "4a", 0, 0, 0], ["Ti", "24d", 0, 0.25, 0.25], ["Nb", "4b", 0.5, 0.5, 0.5], ["N", "8c", 0.25, 0.25, 0.25], ["N", "24e", 0.2461, 0, 0]], "relaxed_in": "r²SCAN", "starting_structure": "an ordered model of a disordered alloy, made by putting other elements into a structure from the Materials Project or the Crystallography Open Database and relaxing it with the learned potential PET-OMat"}, "values": {"has_imaginary_modes": false, "highest_frequency_cm-1": 631, "optical_frequencies_at_gamma_cm-1": [156, 156, 156, 167, 167, 167, 176, 176, 190, 190, 190, 244, 247, 247, 247, 252, 252, 252, 292, 292, 292, 505, 505, 505, 519, 519, 519, 521, 521, 521, 524, 524, 524, 535, 535, 535, 567, 567, 567, 574, 574, 574, 586, 586, 619], "frequencies_at_zone_boundary_cm-1": {"L": [137, 137, 163, 163, 172, 172, 178, 186, 195, 197, 197, 216, 216, 223, 223, 224, 252, 252, 274, 280, 280, 283, 283, 290, 523, 523, 524, 524, 525, 527, 530, 530, 532, 532, 534, 536, 539, 543, 550, 550, 552, 552, 571, 571, 582, 592, 592, 608], "X": [141, 147, 147, 171, 178, 178, 191, 195, 195, 212, 212, 223, 224, 242, 244, 252, 252, 253, 254, 255, 275, 275, 283, 283, 493, 493, 500, 505, 505, 509, 509, 516, 520, 520, 523, 523, 525, 543, 545, 546, 546, 553, 563, 571, 571, 589, 592, 631]}, "dispersion_cm-1": {"(ζ, 0, 0)": {"ζ = 0": [0, 0, 0, 156, 156, 156, 167, 167, 167, 176, 176, 190, 190, 190, 244, 247, 247, 247, 252, 252, 252, 292, 292, 292, 505, 505, 505, 519, 519, 519, 521, 521, 521, 524, 524, 524, 535, 535, 535, 567, 567, 567, 574, 574, 574, 586, 586, 619], "ζ = 1/2*": [117, 117, 161, 161, 162, 166, 170, 180, 180, 187, 200, 201, 203, 203, 235, 242, 246, 246, 263, 268, 277, 277, 283, 283, 505, 505, 517, 517, 518, 519, 519, 522, 524, 524, 532, 532, 532, 537, 547, 555, 555, 561, 570, 572, 572, 588, 590, 622], "ζ = 1": [141, 147, 147, 171, 178, 178, 191, 195, 195, 212, 212, 223, 224, 242, 244, 252, 252, 253, 254, 255, 275, 275, 283, 283, 493, 493, 500, 505, 505, 509, 509, 516, 520, 520, 523, 523, 525, 543, 545, 546, 546, 553, 563, 571, 571, 589, 592, 631]}, "(ζ, ζ, 0)": {"ζ = 0": [0, 0, 0, 156, 156, 156, 167, 167, 167, 176, 176, 190, 190, 190, 244, 247, 247, 247, 252, 252, 252, 292, 292, 292, 505, 505, 505, 519, 519, 519, 521, 521, 521, 524, 524, 524, 535, 535, 535, 567, 567, 567, 574, 574, 574, 586, 586, 619], "ζ = 1/2*": [133, 149, 162, 170, 180, 182, 186, 191, 192, 193, 197, 205, 213, 213, 223, 241, 252, 266, 270, 271, 271, 276, 278, 282, 507, 516, 518, 520, 522, 522, 522, 524, 526, 528, 529, 536, 539, 543, 547, 548, 559, 560, 562, 567, 580, 584, 591, 620], "ζ = 1": [141, 147, 147, 171, 178, 178, 191, 195, 195, 212, 212, 223, 224, 242, 244, 252, 252, 253, 254, 255, 275, 275, 283, 283, 493, 493, 500, 505, 505, 509, 509, 516, 520, 520, 523, 523, 525, 543, 545, 546, 546, 553, 563, 571, 571, 589, 592, 631]}, "(ζ, ζ, ζ)": {"ζ = 0": [0, 0, 0, 156, 156, 156, 167, 167, 167, 176, 176, 190, 190, 190, 244, 247, 247, 247, 252, 252, 252, 292, 292, 292, 505, 505, 505, 519, 519, 519, 521, 521, 521, 524, 524, 524, 535, 535, 535, 567, 567, 567, 574, 574, 574, 586, 586, 619], "ζ = 1/4*": [100, 100, 146, 146, 156, 175, 178, 178, 182, 185, 185, 197, 197, 207, 243, 244, 244, 259, 259, 264, 270, 278, 278, 286, 514, 514, 516, 522, 523, 523, 526, 526, 527, 528, 528, 530, 535, 540, 540, 562, 562, 562, 569, 569, 573, 590, 590, 615], "ζ = 1/2": [137, 137, 163, 163, 172, 172, 178, 186, 195, 197, 197, 216, 216, 223, 223, 224, 252, 252, 274, 280, 280, 283, 283, 290, 523, 523, 524, 524, 525, 527, 530, 530, 532, 532, 534, 536, 539, 543, 550, 550, 552, 552, 571, 571, 582, 592, 592, 608]}}, "density_of_states": {"bin_width_cm-1": 40, "percent_of_modes": [0, 0, 1, 5, 15, 10, 16, 3, 0, 0, 0, 0, 11, 25, 11, 2]}, "mean_frequency_cm-1": 379, "mean_frequency_by_element_cm-1": {"Ti": 238, "Nb": 187, "N": 527}, "debye_temperature_of_the_mean_frequency_K": 728, "widest_gap_cm-1": 202, "branch_groups": [{"branches": 24, "range_cm-1": [0, 291], "kinetic_energy_percent": {"Ti": 83, "Nb": 12}}, {"branches": 23, "range_cm-1": [493, 595], "kinetic_energy_percent": {"N": 95}}, {"branches": 1, "range_cm-1": [608, 631], "kinetic_energy_percent": {"N": 99}}], "zero_point_energy_meV_per_atom": 70.6, "vibrational_free_energy_meV_per_atom": {"50 K": 71, "100 K": 70, "200 K": 63, "298 K": 50, "600 K": -26, "1000 K": -183}, "vibrational_entropy_J_per_K_mol_atoms": {"50 K": 0.3, "100 K": 2.8, "200 K": 9.8, "298 K": 16.4, "600 K": 31.2, "1000 K": 43.3}, "isochoric_heat_capacity_J_per_K_mol_atoms": {"50 K": 1.4, "100 K": 6.3, "200 K": 14.2, "298 K": 18.6, "600 K": 23.0, "1000 K": 24.2}, "isochoric_specific_heat_at_298_K_J_per_g_K": 0.552, "mean_on_site_force_constant_N_per_m": {"Ti": 177, "Nb": 238, "N": 234}, "rms_displacement_along_one_axis_at_298_K_Å": {"Ti": 0.06, "Nb": 0.055, "N": 0.058}, "rms_displacement_along_one_axis_at_0_K_Å": {"Ti": 0.04, "Nb": 0.033, "N": 0.049}}, "ground_state": {"method": "r²SCAN", "program": "dft", "energy_above_hull_meV_per_atom": 27, "magnetic_order": "none"}, "notes_on_the_results": {"notes": ["The zone's boundary is listed only where a wave doubles the cell. The softest mode there has 75% of its kinetic energy on Nb and 18% on Ti, and moves the atoms mostly across the wavevector. Nb moves furthest."]}, "run_times": {"this_property": ["r²SCAN single point (16 atoms, 8×8×8 k-mesh): 12 s on 4 vCPUs (AMD EPYC).", "r²SCAN single point, 17 runs: from 34 s (16 atoms, 8×8×8 k-mesh) to 2.2 min (32 atoms, 256 k-points) on 16 vCPUs, summing to 21 min.", "phonopy, phonon spectrum and thermal properties from given force constants (16 atoms): 2 s on 4 vCPUs (AMD EPYC).", "phonopy, phonon density of states from given force constants (16 atoms): 2 s on 4 vCPUs (AMD EPYC).", "phonopy, phonon dispersion from given force constants (16 atoms): 2 s on 4 vCPUs (AMD EPYC).", "Together these used 5.6 vCPU-hours."]}}